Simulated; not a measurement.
{"formula": "Ag2PSe4", "space_group": "Cmcm", "property": "optical response and colour of a metal", "method": {"name": "r²SCAN", "program": "dft", "known_error": "In our tests on 21 metals, its reflectance near 633 nm missed the measured one by 4 percentage points in the median, but by 19 to 28 in copper, TiN and AuAl₂, and in an earlier test by 38 in VN."}, "notes": ["The spectrum is that of independent particles, without local fields or spin–orbit coupling. The free electrons' damping isn't calculated, but taken as 0.1 eV. The transitions between bands are smeared by 0.1 eV, and their lifetimes, which would smooth peaks and dips, are left out.", "A reflectance is a flat surface's at normal incidence, and the colour is that of its mirror reflection in daylight. They and ε are means over polarisations. The film is free-standing and has that mean ε, and the sunlight is AM1.5G. The sphere is far smaller than the wavelength, and a value for a range is a mean over photon energy. The dip is the lowest clear local minimum from 390 to 750 nm, and its place is only rough.", "r²SCAN puts the filled d bands of Ag too high, so any transitions from them begin too low, in a true metal by some tenths of an eV.", "The lowest plasmon is taken as the first energy at which ε₁ rises through zero with an ε₂ under 2, or under 5 if that zero is sharp. The strongest peak of energy loss can lie far higher."], "structure": {"cell": {"a": 7.322, "b": 12.549, "c": 7.362}, "sites": [["Ag", "8g", 0.2069, 0.1707, 0.25], ["P", "4c", 0, 0.878, 0.25], ["Se", "8f", 0, 0.2517, 0.5301], ["Se", "8g", 0.2436, 0.4626, 0.25]], "relaxed_in": "r²SCAN", "starting_structure": "a calculated one from the Alexandria database"}, "values": {"unscreened_plasma_energy_of_free_electrons_eV": 2.63, "least_unscreened_plasma_energy_over_polarisations_eV": 1.19, "polarisation_of_plasmon_and_onset": "along c", "lowest_plasmon_eV": 1.56, "interband_onset_eV": null, "width_of_clear_window_above_plasmon_eV": 0.0, "reflectance_percent": {"450 nm": 29, "550 nm": 24, "633 nm": 19, "650 nm": 18}, "permittivity_at_633_nm": {"ε1": 6.7, "ε2": 0.99}, "dip_in_reflectance": {"wavelength_nm": 730, "reflectance_percent": 15}, "interband_ε2": {"0.5 eV": 12, "0.75 eV": 4.5, "1 eV": 2.1, "1.25 eV": 1.5, "1.5 eV": 1.0, "2 eV": 0.98, "3 eV": 6.7, "5 eV": 5.7}, "colour_CIELAB": {"L*": 56, "a*": -3, "b*": -8, "C*": 9}, "sunlight_absorbed_by_an_opaque_piece_percent": 69, "daylight_through_a_10_nm_film_percent": 72, "width_of_hyperbolic_range_eV": 0.8, "absorption_of_a_small_sphere_in_water_um2_per_um3": {"400 to 700 nm": 5.6, "700 to 1350 nm": 13}, "mean_interband_ε2_from_800_to_2500_nm": 3.3}, "ground_state": {"method": "r²SCAN", "program": "dft", "energy_above_hull_meV_per_atom": 102, "magnetic_order": "none"}, "notes_on_the_results": {"notes": ["The free electrons' plasma energy is 2.63 eV (2.7 along a, 1.2 along b and 3.5 along c). The plasmon is given for light polarised along c, where the crystal conducts best. With the transitions between bands, the lowest plasmon lies at 1.56 eV, where that polarisation's ε₁ rises through zero and ε₂, with the free electrons' part, is 1.5. By axis, the lowest plasmons are: 1.18 eV along a, none under 8 eV (a zero at 0.49 eV is too damped) along b and 1.56 eV along c.", "Up to 8 eV, the mean ε₂ of the transitions between bands has local peaks of 8.3 at 3.6 eV and 7.6 at 7.4 eV. For light polarised along c, the ε₂ of the transitions between bands is already over 1 at 0.3 eV, the lowest energy that is looked at, so no onset is given. But it falls under 1 higher up. Counting only energies below 5 eV, it stays there longest from 1.72 eV, and that stretch ends at 2.17 eV. It is over 1 at the plasmon, so no clear window, in which it would stay under 1, opens there.", "At 633 nm, by axis, ε is 7.1 + 1.8i along a, 9.5 + 0.32i along b and 3.5 + 0.82i along c. Depending on the polarisation, it reflects 22% along a, 26% along b and 10% along c, a contrast of 16 points.", "Between 0.5 and 5 eV, a small sphere of it in water absorbs with its most prominent peak at 1.33 eV, where its cross-section for each volume is 21 μm² per μm³ and ε is −3.0 + 2.5i for the polarisation that absorbs most. By 5 eV that cross-section has risen further, to 40. The sphere's plasmon needs ε₁ near −3.5 and a small ε₂.", "From 0.59 eV to 1.39 eV the crystal is hyperbolic: ε₁ is negative for one polarisation and positive for another, and in both larger in size than ε₂. The loss matters least at 0.90 eV, where ε is −6.8 + 2.8i along a, 5.3 + 2.1i along b and −14 + 6.7i along c. Its lower end is set by the positive ε₁, and just beyond it ε is 2.7 + 2.7i along b. Its upper end is set by the negative ε₁, and just beyond it ε is −2.0 + 2.0i along c."]}, "run_times": {"this_property": ["r²SCAN single point with independent-particle optics (14 atoms, 180 k-points, 45-point k-mesh for the optics, 202 bands, k·p interpolation between the k-points): 2.4 min on 4 vCPUs (AMD EPYC)."]}}